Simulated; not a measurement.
{"formula": "Fe3B", "space_group": "I-4", "property": "lattice thermal conductivity", "of": {"temperature_K": 600}, "method": {"name": "the phonons' Boltzmann equation with three-phonon, four-phonon and isotope scattering but none by electrons or spins, and wave-like tunnelling between branches, on forces from r²SCAN", "program": "The DFT code, phono3py 4.13 and FourPhonon 1.3, with our own scripts for the force constants", "known_error": "In our test on six metals, against the lattice's part in published calculations that have the electrons' scattering, three came within 15% and three were about 2 to 4 times too high, and four carbides and nitrides that we checked for their high values were 4 to 9 times too high."}, "notes": ["The conductivity is a mean over directions, for the perfect lattice as it is at 0 K, whether or not that survives to this temperature.", "The force constants were fitted to the forces in 86 randomly displaced supercells, without the long-range forces of Born charges, which need a gap.", "The forces are those of the ferromagnetic state that was calculated, at 0 K. Heat that the spins carry is left out, and so is their scattering of phonons. That scattering would lower the lattice's part, above all where the spins are disordered.", "In r²SCAN the crystal has no gap, or one of under 0.1 eV. Heat that electrons carry, which is most of a good metal's, is left out, and so is their scattering of phonons. In our test, InAs, InSb and black phosphorus, whose calculated gaps are under 0.1 eV, came within 13% of their measured conductivities. Cu, TiC and θ-TaN came within 15% of the lattice's part in published calculations that have that scattering, but W was 4 times as high. Al was about 2 to 3.5 times as high as published even without it. TiN, HfN, TaC and NbC, which were checked for their high values, were 4 to 9 times as high as published lattice parts.", "The strongest bonds set the cubic forces' share, which says little of a loosely held atom.", "The carriers' medians are weighted by the heat that each mode carries, and that of the free path needn't be the product of the other two. These medians follow whichever modes still carry the heat, so more scattering can raise them.", "Branches are counted from the lowest at each wavevector.", "The phonons' mesh has 450 wavevectors, and a listed mode's share of the heat is that of all its equivalent wavevectors together. The modes nearest Γ also stand for the longer waves that the mesh misses, so their shares, and those of the lowest frequencies, depend on the mesh.", "Tunnelling between branches is in the conductivity, and is left out of the shares of the heat and of the medians.", "The grains' walls are taken to scatter every phonon. The values by axis within one grain have the bulk crystal's tunnelling.", "An element's sites are numbered in the order in which the structure lists them.", "The heat capacity and the diffusivity too are the vibrations' alone.", "The supercells' electrons are smeared by 0.2 eV, which weakens any anomaly that comes from the Fermi surface.", "Wavevectors q are in the reciprocal axes of the conventional cell.", "The remaining notes are on the crystal's structure and ground state.", "A real form can lie above another if it is made at high pressure or temperature. DFT can also misrank two forms, as r²SCAN puts rutile above anatase, and hcp Co above bcc.", "r²SCAN puts the magnetic metals Cr, Fe and Co too low in energy beside many of their compounds, so one that has been made can seem unstable, most of all where that element is among its competing phases.", "r²SCAN can give a metal moments that are too large, or that the real one lacks, and can choose the wrong order."], "caution": "The crystal's structure or ground state is in some doubt; see the notes after the results.", "values": {"conductivity_W_per_m_K": 4.9, "conductivity_by_axis_W_per_m_K": {"a": 4.7, "b": 4.7, "c": 5.4}, "isotopically_pure_conductivity_W_per_m_K": 5.0, "conductivity_in_100_nm_grains_W_per_m_K": 3.9, "conductivity_by_axis_within_one_100_nm_grain_W_per_m_K": {"a": 3.6, "b": 3.6, "c": 4.4}, "frequency_below_which_heat_is_carried_in_100_nm_grains_cm-1": {"50%": 97, "90%": 218}, "percent_of_heat_by_the_lowest_three_branches_in_100_nm_grains": 58, "lattice_thermal_diffusivity_mm2_per_s": 1.2, "isochoric_heat_capacity_MJ_per_m3_K": 4.0, "heat_carriers": {"median_free_path_nm": 19, "median_speed_km_per_s": 3.5, "median_lifetime_ps": 4.6, "percent_of_heat_capacity_that_carries_half_the_heat": 0.74}, "frequency_below_which_heat_is_carried_cm-1": {"50%": 76, "90%": 202}, "percent_of_heat_by_frequency_cm-1": {"0 to 50": 27, "50 to 75": 17, "75 to 100": 16, "100 to 125": 12, "125 to 150": 7, "150 to 175": 7, "175 to 200": 3, "200 to 225": 3, "225 to 250": 3, "over 250": 4}, "percent_of_heat_by_branch": {"1": 22, "2": 22, "3": 20, "4": 10, "5": 3, "6": 4, "7 to 48": 18}, "modes_that_carry_the_most_heat": [{"branch": 3, "at": "q = (1/5, 0, 0)", "equivalent_wavevectors": 4, "frequency_cm-1": 48, "speed_km_per_s": 6.1, "lifetime_ps": 23, "percent_of_heat": 7.8}, {"branch": 3, "at": "q = (1/5, 0, 1/9)", "equivalent_wavevectors": 8, "frequency_cm-1": 76, "speed_km_per_s": 6.0, "lifetime_ps": 5.9, "percent_of_heat": 3.7}, {"branch": 2, "at": "q = (1/5, 0, 1/9)", "equivalent_wavevectors": 8, "frequency_cm-1": 47, "speed_km_per_s": 4.0, "lifetime_ps": 12, "percent_of_heat": 3.2}, {"branch": 1, "at": "q = (1/5, 0, 0)", "equivalent_wavevectors": 4, "frequency_cm-1": 29, "speed_km_per_s": 3.7, "lifetime_ps": 24, "percent_of_heat": 3.0}, {"branch": 2, "at": "q = (1/5, 0, 0)", "equivalent_wavevectors": 4, "frequency_cm-1": 33, "speed_km_per_s": 4.4, "lifetime_ps": 16, "percent_of_heat": 2.8}, {"branch": 3, "at": "q = (0, 0, 1/9)", "equivalent_wavevectors": 2, "frequency_cm-1": 59, "speed_km_per_s": 6.7, "lifetime_ps": 12, "percent_of_heat": 2.8}, {"branch": 1, "at": "q = (1/5, 0, 1/9)", "equivalent_wavevectors": 8, "frequency_cm-1": 41, "speed_km_per_s": 3.5, "lifetime_ps": 13, "percent_of_heat": 2.6}, {"branch": 3, "at": "q = (1/5, 1/5, 0)", "equivalent_wavevectors": 4, "frequency_cm-1": 76, "speed_km_per_s": 6.7, "lifetime_ps": 6.4, "percent_of_heat": 2.3}], "heat_capacity_weighted_anharmonic_linewidth_percent_of_frequency": 2.1, "cubic_forces_at_classical_thermal_displacements_percent_of_harmonic": 20, "four_phonon_percent_of_heat_carrying_phonons_scattering": 8, "tunnelling_percent_of_conductivity": 10}, "structure": {"cell": {"a": 8.605, "c": 4.268}, "sites": [["Fe", "8g", 0.0212, 0.1387, 0.2357], ["Fe", "8g", 0.0861, 0.6039, 1.0018], ["Fe", "8g", 0.1829, 0.715, 0.511], ["B", "8g", 0.0346, 0.2069, 0.7329]], "relaxed_in": "r²SCAN", "starting_structure": "a calculated one from the Materials Project"}, "ground_state": {"method": "r²SCAN", "program": "dft", "energy_above_hull_meV_per_atom": 38, "magnetic_order": "ferromagnetic"}, "notes_on_the_results": {"notes": ["The conductivity would be 8% higher without four-phonon scattering, and unchanged in the relaxation-time approximation.", "Our own correction for the longest sound waves, which phono3py's mesh samples poorly, gives 13% of the conductivity.", "Tunnelling isn't calculated again for the mean values without four-phonon scattering, with one isotope of each element and in grains, but is held at 0.50 W/(m K).", "By the fitted force constants, the lowest optical mode at Γ is 89 cm⁻¹, moving the atoms mostly perpendicular to c, with 92% of its kinetic energy on Fe (50% on Fe1 and 31% on Fe3); and the lowest mode of the waves that double the cell, at q = (1/2, 1/2, 0), is 67 cm⁻¹, moving the atoms mostly perpendicular to c, with 93% of its kinetic energy on Fe (50% on Fe1 and 30% on Fe3).", "A separate calculation of its harmonic spectrum, by frozen waves, found no imaginary mode at its own wavevectors.", "The remaining notes are on the crystal's structure and ground state.", "Another structure of this formula, one from the Materials Project in space group Pnma, lies 16 meV per atom below the crystal."]}, "run_times": {"this_property": ["Drawing of randomly displaced supercells: 2 s on 4 vCPUs (Intel Xeon).", "r²SCAN single point, 90 runs (spin-polarised): from 57 s (48 atoms, 36 k-points) to 5.9 min (80 atoms, 36 k-points) on 16 vCPUs (AMD EPYC), summing to 3.2 h.", "phono3py and FourPhonon, phonon Boltzmann transport with three-phonon scattering and randomly sampled four-phonon processes, after a fit of force constants to given forces (16 atoms, 450 three-phonon q-points): 4.1 min on 16 vCPUs (Intel Xeon).", "Together these used 52 vCPU-hours."]}}